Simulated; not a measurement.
{"material": "amorphous SiO₂/largely crystalline HfO₂ with an oxide layer of 75% Al and 25% Nb", "family": "dipole layers between amorphous silica and largely crystalline hafnia", "design": {"dopant": "Nb", "codopant": "Al", "share": 75}, "added_cations_1e14_per_cm2": {"Al": 5.44, "Nb": 1.81}, "method": "Learned potentials made this structure. NEP89 quenched the two films, and PET-MAD relaxed them, and then, with every mass set to 25 u, melted the middle of the stack at 5000 K, held it at 3200 K for 4.5 ps, cooled it to 1400 K in 9 ps and then to 100 K, and relaxed it. r²SCAN at 500 eV (PAW, Γ point, dipole correction) then relaxed it for up to 12 steps, towards 0.12 eV/Å. Atoms tagged 0 stayed where the potentials put them, and those tagged 2 moved as one body. The undoped stacks' and crystalline oxides' values were calculated beforehand in the DFT code, with the same PAW files. A threshold shift is the vacuum step of a blank, which is the same stack with a layer of HfO₂, less this stack's.", "check_against_measurements": "This method missed its check: for six elements, differences between mean shifts were 0.32 V off, where 0.25 was allowed and predicting no change gives 0.44. That supports a large change's direction, and not its size. The other quantities are unchecked. Measured with Al alone, in other stacks: +40 mV for each 10¹⁴/cm² (Suarez-Segovia et al., IEEE Electron Device Letters), and +0.12 V for 0.56 nm of its oxide (Zheng et al., IEEE Transactions on Electron Devices, 2022). No measured shift was compared for Nb.", "limits": "There is no silicon channel, gate metal or fixed charge, and the layer was put at the interface by hand. The potentials have no explicit long-range electrostatics. PET-MAD's energies favour large dipoles more than r²SCAN's do, so it probably exaggerates differences between layers. The slab's free faces can set its gap. The melt's height is fixed by an assumed volume for each oxide, which the added thickness mostly repeats.", "note": "This is one small glass. Its step scatters from glass to glass by 0.6 to 1.2 V, depending on the layer, so only the mean of many is a prediction. A state's shares are as the DFT code divides it among the atoms, and another division would give other shares.", "zero_of_the_shifts": "The blank only adds HfO₂ to HfO₂, which should shift nothing, yet its vacuum step lies 0.26 ± 0.05 V from that of the stack with no layer, for an unknown cause. So the zero of these shifts is unsure by about that much, and those from the blank were mostly more negative than the measured ones.", "threshold_shift_of_all_cells_V": {"mean": 0.291, "standard_error": 0.074, "cells": 128, "mean_from_the_stack_with_no_layer": 0.556}, "r2SCAN": {"vacuum_step_hafnia_less_silica_eV": -1.093, "slab_gap_eV": 3.287, "highest_filled_state_shares": {"O": 0.95, "Si": 0.0, "Hf": 0.05, "Al": 0.0, "Nb": 0.0}, "lowest_empty_state_shares": {"O": 0.33, "Si": 0.02, "Hf": 0.01, "Al": 0.01, "Nb": 0.62}, "threshold_shift_V": -0.276, "largest_force_left_eV_per_angstrom": 0.095, "dopants": {"Al": {"effective_coordination_number": 4.12, "oxygen_bond_angstrom": 1.78, "share_of_its_oxygens_on_Si": 0.52, "share_of_its_oxygens_on_Hf": 0.43}, "Nb": {"effective_coordination_number": 4.54, "oxygen_bond_angstrom": 1.915, "share_of_its_oxygens_on_Si": 0.11, "share_of_its_oxygens_on_Hf": 0.78}}, "Si_O_Si_bridges": 39, "oxygens_on_one_Si": 18, "O_O_bonds": 0}, "structure_from_the_learned_potentials": {"cell_angstrom": [10.5, 10.5, 29.0], "elements": "O O Si O O O O Si Si O O Si O O O Si O O Si Si Si O O Si O O O Si O O Si Si O O O O O Si Si O O O Si Si O O Si O O Si O O O O O O O O O Si O Si Si O O O O Si Si O O Si Hf O O O Hf Hf O O O Hf O Hf O Hf Hf O O Hf Hf O O O O Hf O O O O Hf Hf O Hf Hf O O O O O O O O O Hf Hf Hf Hf O O O O O Hf O O Hf O O O O Hf O O O Hf Hf O O O Hf O O O Al O O O Nb Al O Al Al O Nb O O Al O Al O O O O O O", "tags": "1000101110101100011011011111001100111011010100010001010111100101000010001122121211112122222221222112121221121122111212221221111111121222112212211111111111111111111111", "positions_angstrom": [[7.601, 10.227, 10.461], [0.514, 7.755, 8.136], [7.578, 5.099, 6.174], [5.448, 2.96, 7.528], [9.653, 0.525, 11.78], [6.96, 9.418, 5.957], [7.995, 6.505, 11.718], [9.523, 4.241, 13.632], [3.398, 0.097, 9.609], [1.35, 4.02, 5.59], [9.503, 4.502, 12.033], [0.034, 3.964, 6.574], [2.651, 0.167, 11.019], [4.9, 7.826, 14.964], [3.249, 5.728, 5.82], [6.077, 6.374, 8.428], [7.47, 6.648, 5.6], [9.705, 6.027, 9.711], [9.165, 0.027, 10.204], [3.808, 7.034, 6.584], [5.361, 3.192, 11.143], [8.2, 4.584, 14.496], [5.039, 7.69, 5.755], [9.078, 8.84, 14.798], [2.394, 4.977, 12.005], [9.973, 9.087, 10.52], [6.067, 1.806, 10.616], [6.466, 5.937, 11.518], [6.71, 7.757, 7.861], [0.316, 5.029, 7.766], [6.236, 0.375, 9.863], [4.13, 9.323, 14.986], [4.504, 6.445, 7.958], [2.979, 3.756, 7.661], [4.372, 2.955, 12.378], [1.776, 2.221, 13.171], [9.628, 2.616, 13.858], [4.164, 3.02, 8.485], [1.693, 5.66, 14.779], [10.368, 8.586, 15.75], [4.05, 3.232, 5.337], [1.853, 6.147, 9.732], [5.555, 2.891, 5.922], [9.475, 5.974, 11.307], [9.461, 0.794, 8.768], [3.743, 1.508, 8.894], [9.966, 0.881, 7.238], [4.886, 9.972, 9.964], [0.534, 10.145, 6.926], [2.902, 4.169, 6.07], [2.411, 9.718, 8.665], [6.077, 6.358, 10.009], [6.595, 4.036, 5.41], [6.479, 4.3, 11.556], [0.008, 2.388, 6.962], [0.994, 9.777, 12.911], [0.346, 6.747, 11.845], [5.393, 6.527, 12.558], [2.826, 7.664, 11.684], [0.559, 6.25, 8.776], [9.084, 4.483, 6.008], [10.079, 9.394, 12.138], [1.488, 8.949, 7.58], [4.536, 3.787, 9.852], [8.576, 0.774, 6.428], [6.12, 1.372, 5.747], [6.996, 5.216, 7.709], [7.029, 0.372, 6.683], [1.88, 6.343, 11.357], [2.605, 8.134, 6.694], [6.599, 0.377, 8.307], [6.583, 7.89, 6.236], [8.965, 1.035, 16.37], [9.842, 2.04, 17.819], [6.599, 5.59, 23.655], [1.68, 0.342, 21.849], [4.347, 4.042, 19.426], [2.791, 9.089, 22.131], [8.18, 5.518, 20.014], [9.457, 3.841, 21.65], [3.862, 9.221, 13.339], [1.674, 5.75, 18.292], [3.189, 9.134, 20.039], [9.719, 3.634, 19.348], [4.157, 2.092, 23.619], [1.747, 1.777, 18.232], [0.205, 0.339, 23.236], [4.21, 0.343, 21.655], [9.406, 2.092, 23.61], [2.794, 2.092, 22.14], [8.041, 5.59, 22.127], [9.404, 5.595, 23.606], [6.601, 9.085, 23.655], [3.189, 2.104, 19.873], [1.348, 2.09, 23.663], [5.456, 0.337, 23.24], [4.208, 3.839, 21.656], [0.49, 1.959, 19.961], [8.479, 10.231, 17.764], [6.926, 3.838, 21.848], [4.256, 7.42, 19.407], [5.454, 7.337, 23.233], [3.426, 0.409, 17.925], [5.455, 3.838, 23.241], [8.043, 2.089, 22.132], [8.192, 4.292, 17.813], [0.148, 5.469, 19.684], [1.677, 3.84, 21.849], [5.653, 8.157, 17.562], [5.75, 8.967, 19.971], [9.455, 7.339, 21.644], [6.927, 0.339, 21.845], [7.266, 1.953, 16.218], [5.573, 5.71, 19.311], [4.999, 1.512, 16.804], [0.202, 3.84, 23.238], [1.379, 8.793, 17.078], [2.791, 5.592, 22.133], [1.347, 5.593, 23.657], [9.459, 0.344, 21.648], [1.402, 5.998, 16.307], [4.205, 7.338, 21.649], [6.6, 2.086, 23.659], [4.38, 0.212, 19.607], [0.618, 1.167, 15.568], [8.352, 2.067, 20.0], [9.594, 0.568, 19.508], [5.404, 2.815, 18.404], [3.508, 4.779, 17.688], [2.714, 9.301, 15.706], [5.985, 0.296, 18.269], [0.202, 7.34, 23.23], [8.516, 9.137, 19.993], [1.674, 7.34, 21.838], [4.157, 9.088, 23.605], [8.041, 9.089, 22.125], [7.148, 4.002, 16.054], [1.106, 3.754, 18.224], [6.925, 7.339, 21.838], [1.349, 9.087, 23.655], [9.45, 7.128, 19.607], [9.406, 9.091, 23.6], [4.156, 5.593, 23.611], [5.226, 3.394, 15.722], [6.281, 7.444, 16.018], [7.916, 7.328, 18.28], [9.252, 8.494, 13.179], [5.058, 0.036, 15.435], [0.392, 1.221, 13.79], [2.892, 3.607, 12.944], [0.321, 5.038, 14.174], [3.61, 3.925, 16.164], [7.164, 5.67, 18.46], [2.786, 4.356, 14.653], [6.978, 9.136, 18.537], [3.007, 5.729, 19.985], [0.403, 7.545, 18.361], [4.032, 7.325, 13.279], [2.898, 7.524, 17.976], [2.585, 9.397, 12.155], [9.055, 10.494, 14.617], [7.717, 8.222, 15.389], [2.517, 6.806, 14.046], [6.462, 5.809, 16.64], [3.056, 2.356, 16.652], [0.781, 10.38, 18.227]]}, "structure_after_r2SCAN": {"cell_angstrom": [10.5, 10.5, 29.0], "elements": "O O Si O O O O Si Si O O Si O O O Si O O Si Si Si O O Si O O O Si O O Si Si O O O O O Si Si O O O Si Si O O Si O O Si O O O O O O O O O Si O Si Si O O O O Si Si O O Si Hf O O O Hf Hf O O O Hf O Hf O Hf Hf O O Hf Hf O O O O Hf O O O O Hf Hf O Hf Hf O O O O O O O O O Hf Hf Hf Hf O O O O O Hf O O Hf O O O O Hf O O O Hf Hf O O O Hf O O O Al O O O Nb Al O Al Al O Nb O O Al O Al O O O O O O", "tags": "1000101110101100011011011111001100111011010100010001010111100101000010001122121211112122222221222112121221121122111212221221111111121222112212211111111111111111111111", "positions_angstrom": [[7.629, 10.23, 10.472], [0.514, 7.755, 8.136], [7.578, 5.099, 6.174], [5.448, 2.96, 7.528], [9.735, 0.57, 11.744], [6.96, 9.418, 5.957], [8.099, 6.506, 11.73], [9.754, 4.35, 13.652], [3.419, 0.096, 9.589], [1.35, 4.02, 5.59], [9.712, 4.539, 12.041], [0.034, 3.964, 6.574], [2.687, 0.221, 10.997], [5.172, 7.998, 14.873], [3.249, 5.728, 5.82], [6.077, 6.374, 8.428], [7.47, 6.648, 5.6], [9.737, 6.03, 9.725], [9.189, 0.034, 10.205], [3.808, 7.034, 6.584], [5.448, 3.211, 11.11], [8.43, 4.817, 14.432], [5.039, 7.69, 5.755], [9.322, 9.013, 14.804], [2.537, 5.093, 11.947], [10.004, 9.102, 10.517], [6.104, 1.803, 10.596], [6.582, 5.931, 11.491], [6.71, 7.757, 7.861], [0.316, 5.029, 7.766], [6.261, 0.366, 9.864], [4.445, 9.512, 14.825], [4.504, 6.445, 7.958], [2.979, 3.756, 7.661], [4.504, 3.023, 12.382], [1.872, 2.402, 12.978], [9.828, 2.742, 14.016], [4.164, 3.02, 8.485], [1.927, 5.806, 14.727], [10.653, 8.752, 15.684], [4.05, 3.232, 5.337], [1.889, 6.176, 9.681], [5.555, 2.891, 5.922], [9.586, 6.008, 11.324], [9.461, 0.794, 8.768], [3.743, 1.508, 8.894], [9.966, 0.881, 7.238], [4.905, 9.965, 9.955], [0.534, 10.145, 6.926], [2.902, 4.169, 6.07], [2.411, 9.718, 8.665], [6.135, 6.381, 10.007], [6.595, 4.036, 5.41], [6.608, 4.297, 11.466], [0.008, 2.388, 6.962], [1.116, 9.814, 12.851], [0.452, 6.832, 11.804], [5.524, 6.506, 12.553], [2.944, 7.743, 11.586], [0.559, 6.25, 8.776], [9.084, 4.483, 6.008], [10.182, 9.435, 12.119], [1.488, 8.949, 7.58], [4.573, 3.789, 9.842], [8.576, 0.774, 6.428], [6.12, 1.372, 5.747], [6.996, 5.216, 7.709], [7.029, 0.372, 6.683], [1.987, 6.431, 11.292], [2.605, 8.134, 6.694], [6.599, 0.377, 8.307], [6.583, 7.89, 6.236], [9.346, 1.329, 16.224], [10.321, 2.272, 17.645], [7.134, 5.84, 23.507], [2.214, 0.592, 21.701], [4.812, 4.273, 19.265], [3.326, 9.339, 21.983], [8.654, 5.741, 19.867], [9.991, 4.09, 21.502], [4.084, 9.309, 13.199], [2.118, 5.982, 18.194], [3.724, 9.391, 19.882], [10.181, 3.869, 19.197], [4.691, 2.342, 23.471], [2.218, 2.004, 18.134], [0.739, 0.588, 23.088], [4.744, 0.593, 21.507], [9.94, 2.342, 23.462], [3.328, 2.342, 21.992], [8.575, 5.839, 21.979], [9.938, 5.844, 23.458], [7.135, 9.335, 23.507], [3.692, 2.349, 19.74], [1.882, 2.34, 23.515], [5.99, 0.586, 23.092], [4.742, 4.089, 21.508], [0.951, 2.194, 19.822], [8.94, 10.486, 17.606], [7.461, 4.087, 21.7], [4.722, 7.672, 19.233], [5.989, 7.587, 23.085], [3.912, 0.655, 17.802], [5.989, 4.088, 23.093], [8.577, 2.339, 21.984], [8.605, 4.507, 17.681], [0.6, 5.706, 19.555], [2.212, 4.09, 21.701], [5.983, 8.359, 17.525], [6.298, 9.25, 19.851], [9.989, 7.588, 21.496], [7.462, 0.588, 21.697], [7.6, 2.165, 16.113], [6.037, 5.922, 19.205], [5.395, 1.698, 16.602], [0.737, 4.09, 23.09], [1.736, 9.012, 16.946], [3.325, 5.841, 21.985], [1.881, 5.842, 23.509], [9.993, 0.593, 21.5], [1.68, 6.206, 16.242], [4.74, 7.587, 21.501], [7.134, 2.336, 23.511], [4.909, 0.467, 19.456], [0.996, 1.193, 15.37], [8.826, 2.306, 19.843], [10.069, 0.801, 19.355], [5.845, 3.058, 18.182], [3.926, 4.986, 17.531], [3.046, 9.548, 15.57], [6.443, 0.494, 18.038], [0.736, 7.589, 23.082], [9.006, 9.387, 19.828], [2.208, 7.59, 21.69], [4.692, 9.338, 23.457], [8.575, 9.338, 21.977], [7.43, 4.203, 15.998], [1.567, 3.978, 18.111], [7.459, 7.589, 21.69], [1.883, 9.336, 23.507], [9.894, 7.363, 19.474], [9.941, 9.34, 23.452], [4.69, 5.842, 23.462], [5.546, 3.602, 15.531], [6.522, 7.634, 15.978], [8.335, 7.552, 18.156], [9.38, 8.562, 13.2], [5.394, 0.231, 15.198], [0.587, 1.32, 13.65], [3.041, 3.745, 12.89], [0.553, 5.163, 14.158], [3.947, 4.101, 16.028], [7.608, 5.887, 18.348], [3.014, 4.512, 14.574], [7.459, 9.36, 18.38], [3.498, 5.966, 19.835], [0.853, 7.8, 18.284], [4.236, 7.426, 13.224], [3.309, 7.755, 17.833], [2.708, 9.433, 12.111], [9.307, 10.65, 14.542], [7.955, 8.492, 15.471], [2.724, 6.963, 13.98], [6.787, 6.016, 16.585], [3.421, 2.524, 16.475], [1.246, 10.609, 18.108]]}, "run_times": ["melt and quench of 2 cells with the learned potential PET-MAD, 64 runs (166 atoms): 2,433 to 7,485 s each on 4 vCPUs (AMD EPYC, Intel Xeon).", "r²SCAN relaxation, 128 runs (166 atoms): 93 to 1,123 s each on 16 vCPUs (AMD EPYC, Intel Xeon).", "HSE06 single point, 4 runs (166 atoms): 483 to 681 s each on 16 vCPUs (AMD EPYC)."]}